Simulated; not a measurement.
{"property": "formation energy and charge levels of a defect in a 2D semiconductor or insulator", "host": "monolayer h-BN (honeycomb)", "formula": "BN", "defect": "Ta on a site of B beside a vacancy on a site of N", "symbol": "Ta_B–v_N", "series": ["Atoms on a site of B, beside a vacancy on a site of N, in monolayer h-BN, with what is put in changing", "Monolayers with Ta on the site of a cation beside a vacancy on the site of an anion, with the host changing"], "method": "Plane-wave PAW DFT in our DFT code, on a free-standing monolayer that repeats only in its plane, with no symmetry and no vibrations. r²SCAN+rVV10 made 59 rough relaxations in a cell of 50 sites at one k-point, from different sites, remade bonds, random moves and net spins, and from the lowest neutral shapes among 120 relaxations in a learned potential. The search had no starts from the learned potential PET-MAD. In 3,051 other cases its starts gave a neutral form over 0.1 eV (4% of a typical gap) below the other first starts' in 1.0%, and such a form of another defect in 2.4%. That test covered only neutral states. r²SCAN+rVV10 relaxed the lowest few at each charge in the main cell of 162 sites at Γ, and HSE06, which has no dispersion here, relaxed the lowest few of those, and each charge's shape at the next. r²SCAN+rVV10 also tried HSE06's lowest. rev-vdW-DF2 relaxed only r²SCAN+rVV10's lowest, or failing that HSE06's. Each of these three functionals has its own lattice, which is held. Forces were brought under 0.025 eV/Å. The charges from −2 to +2 were tried. The screened hybrid is a single point on HSE06's structure. It is r²SCAN with a share of exact exchange that follows the sheet's calculated screening, from 18% at short range to 100% at long range. Spin–orbit coupling is only in the values that name it, which are single points with any moment along the normal. Each listed charge's lowest state in the main cell was tested by our DFT code's search for lower electronic states. A charged cell is corrected to a lone defect by our own form of the dielectric-slab correction (after Komsa and others, Phys. Rev. X 4, 031044), with r²SCAN+rVV10's static polarisabilities and the far atoms' potentials.", "lab_check_and_known_error": "This kind missed its lab check for levels, sites and ionisation energies, and passed it for the type of doping. The levels were measured by tunnelling in Mo and W dichalcogenides on substrates, while these sheets are free, and are themselves uncertain by 0.1 to 0.35 eV. With spin–orbit shifts added, HSE06's one-electron levels missed 21 measured depths by 0.30 eV on average (14% of the gap, against a mark of 10%), mostly by being shallower, and ordered 87% of clearly different pairs rightly. Its charge transition levels missed 12 by 0.29 eV (15%), the screened hybrid's by 0.27 (14%), and both ordered only 55% rightly. HSE06 had the measured type of doping in 24 of 26 cases, and the site, shape or spin in 10 of 14, some of them measured on thicker crystals, and two hosts' ionisation energies missed by 3% on average. Before doubtful measurements were set aside those were 25 of 29, 10 of 15 and, for three hosts, 6%. No formation energy was checked against a measurement. In r²SCAN+rVV10, and mostly in Mo and W dichalcogenides, a cell about twice as large moved formation energies and levels by 0.02 eV on average (under 1% of the mean energy or gap), though a shallow carrier's can move by 0.2. In that functional VASP repeated 49 formation energies to 0.02 eV on average (0.7% of their mean size), and 99 levels to under 0.01 eV (0.3% of the gap). In 59 cases from across this kind, a search with three times the starts found an HSE06 state that was over 0.1 eV lower (4% of a typical gap) at 10 of 195 charges, by up to 0.85 eV, though at none in a Mo or W dichalcogenide.", "definitions": "A defect counts as named while its guests stay near their sites and no other atom leaves its own by most of a bond. Other defects of the same atoms, such as swaps, weren't searched in full. Charge transition levels are thermodynamic, between the lowest shapes and spins found at each charge, and include the weakly screened energy of charging a sheet in vacuum. Of the band gaps, only the screened hybrid's and G₀W₀'s have that energy too, so a level just beyond another method's edge (a negative depth) can be inside a free sheet's gap. The screened hybrid's depths can be a few tenths of an eV too large, as its gap is mostly wider than G₀W₀'s and lacks spin–orbit coupling. A substrate or a dielectric would narrow the gap, and make donors and acceptors shallower. A carrier spreads over the cell if its mean weight on the outer half of the atoms is over 60% of that on all. A charge that is only such a carrier isn't counted, and a method that doesn't hold a charge has no value for its levels. A defect that is positive at mid-gap acts as a donor, and one that is negative as an acceptor, while a neutral one may still be a deep trap. There two charges are given where a level lies within 0.1 eV, and a neutral defect's spread carrier counts as given up. The screening length is 2π times the in-plane polarisability. One-electron levels are Kohn–Sham eigenvalues above that method's valence band, aligned by the far atoms with no charge correction. They're among the ten bands on either side of the last filled one, less those that spread over the cell. Without spin or spin–orbit coupling each holds two electrons. HSE06's solid reservoirs have r²SCAN+rVV10's cells, which are scaled to its own minimum unless they hold layers, chains or molecules. In a limit that is rich in one of the host's elements, the monolayer sets the other's, and no further compound is considered. A method in which the monolayer is unstable against its elements has no such limits. Heights count from the bent sheet, and nearest atoms are in Å from the defect's middle, with z along the normal. Moments are Hirshfeld's. A small v is a vacancy.", "notes": ["The bottom of this sheet's conduction band is a weakly bound state near the vacuum level, so depths from it are less sure.", "Ta_B–v_N(+2) bends or strains the whole cell, so its energy depends on the cell's size.", "Ta_B–v_N(+1) bends or strains the whole cell, so its energy depends on the cell's size.", "Ta_B–v_N(-1) bends or strains the whole cell, so its energy depends on the cell's size.", "In HSE06 the level to the charge -2 lies well inside the conduction band, and isn't listed."], "host_values": {"lattice_constants_Å": {"HSE06": [2.495], "r²SCAN+rVV10": [2.499], "rev-vdW-DF2": [2.509]}, "bonds_in_HSE06_Å": {"B–N": [1.44]}, "band_gap_eV": {"HSE06": 5.67, "screened hybrid": 7.72, "r²SCAN+rVV10": 5.21, "rev-vdW-DF2": 4.36, "r²SCAN+rVV10 with spin–orbit coupling": 5.21, "G₀W₀ from r²SCAN, on HSE06's structure": 7.34}, "valence_band_from_the_vacuum_eV": {"HSE06": -6.57, "screened hybrid": -7.85, "r²SCAN+rVV10": -6.04, "rev-vdW-DF2": -5.97, "r²SCAN+rVV10 with spin–orbit coupling": -6.04}, "static_screening_length_in_r²SCAN+rVV10_Å": 8.6, "formation_energy_eV_per_formula_unit": {"HSE06": -2.67, "r²SCAN+rVV10": -2.69, "rev-vdW-DF2": -2.55}}, "formation_energy_when_neutral_eV": {"caution": "Some of these results are doubtful; see the notes after them.", "from bcc Ta, α-B and N₂ gas": {"HSE06": 9.77, "r²SCAN+rVV10": 9.95, "rev-vdW-DF2": 9.7}, "on the two limits": "They are lower bounds, since a guest's own compounds with the host's elements may form first, which can raise them by several eV.", "B-rich, with Ta from bcc Ta": {"HSE06": 7.1, "r²SCAN+rVV10": 7.26, "rev-vdW-DF2": 7.15}, "N-rich, with Ta from bcc Ta": {"HSE06": 7.1, "r²SCAN+rVV10": 7.26, "rev-vdW-DF2": 7.15}, "notes_on_the_results": {"caution": ["The defect bends or strains the whole cell, so its energies depend on the cell's size, and a substrate would change them."]}}, "energy_to_part_it_into_its_two_neutral_defects_eV": {"HSE06": 4.67, "r²SCAN+rVV10": 4.47, "rev-vdW-DF2": 4.5}, "charge_with_the_Fermi_level_at_mid_gap": {"HSE06": "0", "screened hybrid": "0", "r²SCAN+rVV10": "0", "rev-vdW-DF2": "0"}, "charges_stable_within_the_gap": {"HSE06": [1, 0, -1], "screened hybrid": [1, 0, -1]}, "charge_transition_levels": [{"transition": "(+2/+1)", "from_the_vacuum_eV": {"HSE06": -7.7, "screened hybrid": -7.86, "r²SCAN+rVV10": -7.61, "rev-vdW-DF2": -7.63, "r²SCAN+rVV10 with spin–orbit coupling": -7.61}, "above_the_valence_band_eV": {"HSE06": -1.13, "screened hybrid": -0.02, "r²SCAN+rVV10": -1.57, "rev-vdW-DF2": -1.66, "r²SCAN+rVV10 with spin–orbit coupling": -1.57}, "below_the_conduction_band_eV": {"HSE06": 6.8, "screened hybrid": 7.74, "r²SCAN+rVV10": 6.78, "rev-vdW-DF2": 6.02, "r²SCAN+rVV10 with spin–orbit coupling": 6.78}}, {"transition": "(+1/0)", "from_the_vacuum_eV": {"HSE06": -5.23, "screened hybrid": -5.25, "r²SCAN+rVV10": -5.1, "rev-vdW-DF2": -5.3, "r²SCAN+rVV10 with spin–orbit coupling": -5.11}, "above_the_valence_band_eV": {"HSE06": 1.33, "screened hybrid": 2.59, "r²SCAN+rVV10": 0.94, "rev-vdW-DF2": 0.67, "r²SCAN+rVV10 with spin–orbit coupling": 0.93}, "below_the_conduction_band_eV": {"HSE06": 4.33, "screened hybrid": 5.13, "r²SCAN+rVV10": 4.26, "rev-vdW-DF2": 3.69, "r²SCAN+rVV10 with spin–orbit coupling": 4.28}}, {"transition": "(0/-1)", "from_the_vacuum_eV": {"HSE06": -2.02, "screened hybrid": -2.1, "r²SCAN+rVV10": -2.06, "rev-vdW-DF2": -2.24, "r²SCAN+rVV10 with spin–orbit coupling": -2.07}, "above_the_valence_band_eV": {"HSE06": 4.55, "screened hybrid": 5.74, "r²SCAN+rVV10": 3.98, "rev-vdW-DF2": 3.73, "r²SCAN+rVV10 with spin–orbit coupling": 3.97}, "below_the_conduction_band_eV": {"HSE06": 1.12, "screened hybrid": 1.98, "r²SCAN+rVV10": 1.22, "rev-vdW-DF2": 0.63, "r²SCAN+rVV10 with spin–orbit coupling": 1.23}}], "agreement_of_the_methods": "HSE06, r²SCAN+rVV10 and rev-vdW-DF2 agree on the sign of the formation energy from the elements, and span 0.25 eV, or 3% of the largest. HSE06, screened hybrid, r²SCAN+rVV10 and rev-vdW-DF2 agree on its charge at mid-gap. From the vacuum, the 4 functionals' (+2/+1) levels span 0.25 eV, or 4% of HSE06's gap. From the vacuum, the 4 functionals' (+1/0) levels span 0.20 eV, or 4% of HSE06's gap. From the vacuum, the 4 functionals' (0/-1) levels span 0.22 eV, or 4% of HSE06's gap.", "states": [{"charge": 2, "method": "HSE06", "net_spin_μB": 1, "structure": "One Ta lies 0.86 Å along the normal and 0.35 Å sideways from a site of B, with 4 N at 1.86 (×2) and 2.79 (×2) Å and 6 B at 2.49 (×2), 2.71 (×2) and 3.01 (×2) Å. A site of N is empty, and around it B–B is 2.45 Å, against 2.50 Å in the perfect sheet. The two sites are 1.44 Å apart. The sheet bends by 0.6 Å across the cell.", "largest_moments_μB": ["Ta 0.93"], "Bader_charges_e": ["Ta +1.91"], "one_electron_levels_in_the_gap_eV": {"HSE06": ["1.26: up, empty, 42% on Ta, 31% on B, 27% on N", "1.67: up, empty, 59% on Ta, 23% on B, 18% on N", "2.70: up, empty, 60% on Ta, 21% on N, 19% on B", "3.02: up, empty, 39% on B, 37% on Ta, 24% on N", "3.08: up, empty, 42% on Ta, 30% on B, 27% on N", "4.84 (×2): up, empty, 59% on B, 27% on N, 14% on Ta", "5.32: up, empty, 71% on B, 27% on N", "5.38: up, empty, 71% on B, 28% on N", "5.41: up, empty, 69% on B, 29% on N", "1.56: down, empty, 39% on Ta, 36% on B, 24% on N", "1.63: down, empty, 53% on Ta, 28% on B, 18% on N", "2.28: down, empty, 75% on Ta, 14% on N, 11% on B", "2.99: down, empty, 60% on Ta, 22% on N, 18% on B", "3.29: down, empty, 40% on B, 38% on Ta, 23% on N", "3.40: down, empty, 45% on Ta, 28% on B, 27% on N", "4.86: down, empty, 74% on B, 25% on N", "5.20: down, empty, 47% on B, 32% on N, 21% on Ta", "5.32: down, empty, 71% on B, 26% on N", "5.39: down, empty, 72% on B, 26% on N"], "r²SCAN+rVV10 with spin–orbit coupling": ["0.45: empty", "0.72: empty", "0.83: empty", "1.03: empty", "1.60: empty", "2.00: empty", "2.21: empty", "2.33: empty", "2.41: empty", "2.63: empty", "2.74: empty", "4.12 (×2): empty", "4.28: empty", "4.59 (×2): empty", "4.61: empty", "4.67 (×3): empty"]}, "charge_correction_eV": 3.6, "nearest_atoms": ["Ta 0.00 -0.24 1.26", "B -1.22 1.66 0.22", "B 1.23 1.66 0.23", "N 1.33 -1.38 0.64", "N -1.33 -1.38 0.63", "N -2.40 0.84 0.34", "N 2.40 0.84 0.36", "N -1.23 3.03 0.04", "N 1.23 3.03 0.05", "B -2.54 -0.62 0.38", "B 2.54 -0.62 0.41", "B 1.27 -2.85 0.45", "B -1.27 -2.85 0.44", "N 0.00 -3.51 0.41", "B 0.00 3.79 -0.02"]}, {"charge": 1, "method": "HSE06", "net_spin_μB": 2, "structure": "One Ta lies 0.94 Å along the normal and 0.39 Å sideways from a site of B, with 2 N at 1.92 Å and 6 B at 2.40 (×2), 2.79 (×2) and 3.03 (×2) Å. A site of N is empty, and around it B–B is 2.57 Å, against 2.50 Å in the perfect sheet. The two sites are 1.44 Å apart. The sheet bends by 0.6 Å across the cell.", "largest_moments_μB": ["Ta 1.35", "B 0.16", "B 0.16", "N 0.06", "N 0.06"], "Bader_charges_e": ["Ta +1.73"], "one_electron_levels_in_the_gap_eV": {"HSE06": ["0.31: up, filled, 73% on Ta, 16% on N, 11% on B", "0.41: up, filled, 37% on B, 33% on N, 29% on Ta", "2.65: up, empty, 58% on Ta, 26% on B, 15% on N", "3.58 (×2): up, empty, 53% on Ta, 24% on B, 24% on N", "4.10: up, empty, 49% on Ta, 31% on B, 20% on N", "5.52: up, empty, 50% on B, 34% on N, 16% on Ta", "5.64: up, empty, 76% on B, 23% on N", "2.47: down, empty, 47% on B, 33% on Ta, 21% on N", "2.96: down, empty, 46% on Ta, 37% on B, 17% on N", "3.44: down, empty, 78% on Ta, 11% on B, 11% on N", "4.00: down, empty, 56% on Ta, 23% on N, 21% on B", "4.31: down, empty, 51% on Ta, 24% on B, 24% on N", "4.54: down, empty, 45% on Ta, 34% on B, 21% on N"], "r²SCAN+rVV10 with spin–orbit coupling": ["0.23: filled", "0.37: filled", "1.69: empty", "1.85: empty", "2.17: empty", "2.59: empty", "2.78: empty", "2.97: empty", "3.14: empty", "3.43: empty", "3.56: empty", "3.85: empty", "4.88: empty", "4.96 (×2): empty", "5.12 (×2): empty", "5.16 (×2): empty", "5.19: empty"]}, "charge_correction_eV": 0.92, "nearest_atoms": ["Ta 0.01 -0.22 1.41", "B 1.28 1.57 0.46", "B -1.29 1.57 0.49", "N 1.34 -1.35 0.61", "N -1.35 -1.35 0.65", "N 1.24 2.98 0.34", "N -1.25 2.98 0.36", "N 2.51 0.83 0.36", "N -2.52 0.83 0.42", "B 1.27 -2.79 0.43", "B -1.27 -2.79 0.46", "B 2.56 -0.62 0.36", "B -2.57 -0.62 0.42", "N 0.00 -3.48 0.42", "B 0.00 3.72 0.32"], "next_states_found": [{"higher_by_eV": {"HSE06": 0.4}, "net_spin_μB": 0, "structure": "One Ta lies 1.01 Å along the normal and 0.47 Å sideways from a site of B, with 2 N at 1.95 Å and 4 B at 2.33 (×2) and 2.87 (×2) Å. A site of N is empty, and around it B–B is 2.70 Å, against 2.50 Å in the perfect sheet. The two sites are 1.44 Å apart. The sheet bends by 0.6 Å across the cell."}]}, {"charge": 0, "method": "HSE06", "net_spin_μB": 1, "structure": "One Ta lies 1.01 Å along the normal and 0.47 Å sideways from a site of B, with 2 N at 1.99 Å and 4 B at 2.30 (×2) and 2.87 (×2) Å. A site of N is empty, and around it B–B is 2.69 Å, against 2.50 Å in the perfect sheet. The two sites are 1.44 Å apart. The sheet bends by 0.8 Å across the cell.", "largest_moments_μB": ["Ta 0.93"], "Bader_charges_e": ["Ta +1.63"], "one_electron_levels_in_the_gap_eV": {"HSE06": ["1.47: up, filled, 45% on B, 30% on Ta, 25% on N", "1.74: up, filled, 79% on Ta, 11% on B, 10% on N", "3.82: up, empty, 49% on Ta, 36% on B, 15% on N", "4.64 (×2): up, empty, 56% on Ta, 23% on B, 20% on N", "5.29: up, empty, 48% on Ta, 29% on B, 23% on N", "1.59: down, filled, 48% on B, 29% on Ta, 23% on N", "4.02: down, empty, 45% on B, 38% on Ta, 16% on N", "4.57: down, empty, 77% on Ta, 12% on B, 11% on N", "4.83: down, empty, 61% on Ta, 20% on B, 19% on N", "5.02: down, empty, 50% on Ta, 29% on B, 21% on N", "5.63: down, empty, 37% on B, 35% on Ta, 28% on N"], "r²SCAN+rVV10 with spin–orbit coupling": ["1.46: filled", "1.57: filled", "1.63: filled", "2.99: empty", "3.18: empty", "3.67: empty", "3.71: empty", "3.89: empty", "4.03: empty", "4.22: empty", "4.59: empty", "4.88: empty"]}, "nearest_atoms": ["Ta 0.00 -0.16 1.59", "B -1.35 1.48 0.69", "B 1.35 1.48 0.70", "N -1.36 -1.33 0.73", "N 1.37 -1.33 0.74", "N -1.27 2.92 0.52", "N 1.27 2.92 0.53", "B -1.28 -2.76 0.55", "B 1.28 -2.76 0.56", "N -2.59 0.81 0.39", "B -2.58 -0.63 0.43", "N 2.59 0.81 0.41", "B 2.58 -0.63 0.45", "B 0.00 3.63 0.50", "N 0.00 -3.47 0.54"]}, {"charge": -1, "method": "HSE06", "net_spin_μB": 2, "structure": "One Ta lies 1.06 Å along the normal and 0.51 Å sideways from a site of B, with 2 N at 2.04 Å and 4 B at 2.25 (×2) and 2.89 (×2) Å. A site of N is empty, and around it B–B is 2.60 Å, against 2.50 Å in the perfect sheet. The two sites are 1.44 Å apart. The sheet bends by 0.8 Å across the cell.", "largest_moments_μB": ["Ta 1.42", "B 0.16", "B 0.16"], "Bader_charges_e": ["Ta +1.27"], "one_electron_levels_in_the_gap_eV": {"HSE06": ["0.06: up, filled, 85% on N, 14% on B", "0.11: up, filled, 75% on N, 19% on B, 6% on Ta", "0.34: up, filled, 48% on B, 33% on N, 19% on Ta", "0.40: up, filled, 84% on N, 14% on B", "2.46: up, filled, 47% on B, 31% on Ta, 22% on N", "3.17: up, filled, 72% on Ta, 18% on B, 10% on N", "3.98: up, filled, 52% on Ta, 34% on B, 13% on N", "5.57: up, empty, 44% on Ta, 32% on B, 23% on N", "0.08: down, filled, 86% on N, 13% on B", "0.15: down, filled, 82% on N, 14% on B", "0.42: down, filled, 84% on N, 14% on B", "0.71: down, filled, 58% on B, 23% on N, 19% on Ta", "2.71: down, filled, 48% on B, 33% on Ta, 19% on N", "5.36: down, empty, 55% on B, 29% on Ta, 16% on N"], "r²SCAN+rVV10 with spin–orbit coupling": ["0.08 (×2): filled", "0.14 (×2): filled", "0.35: filled", "0.42 (×2): filled", "0.71: filled", "2.44: filled", "2.68: filled", "3.00: filled", "3.62: filled", "4.50: empty", "4.73 (×2): empty", "4.96: empty"]}, "charge_correction_eV": 0.96, "nearest_atoms": ["Ta 0.00 -0.14 1.64", "B 1.30 1.45 0.72", "B -1.30 1.45 0.73", "N 1.37 -1.34 0.73", "N -1.37 -1.34 0.73", "N 1.26 2.91 0.49", "N -1.26 2.91 0.50", "B -1.28 -2.76 0.54", "B 1.28 -2.75 0.54", "N 2.58 0.80 0.40", "N -2.58 0.80 0.41", "B 2.58 -0.64 0.44", "B -2.58 -0.64 0.44", "B 0.00 3.61 0.47", "N 0.00 -3.48 0.52"], "next_states_found": [{"higher_by_eV": {"HSE06": 0.3}, "net_spin_μB": 0, "structure": "One Ta lies 1.03 Å along the normal and 0.49 Å sideways from a site of B, with 2 N at 2.02 Å and 4 B at 2.25 (×2) and 2.87 (×2) Å. A site of N is empty, and around it B–B is 2.61 Å, against 2.50 Å in the perfect sheet. The two sites are 1.44 Å apart. The sheet bends by 0.9 Å across the cell."}]}], "lowest_neutral_shapes_of_the_search": [{"method": "r²SCAN+rVV10, roughly, in the small cell", "above_the_lowest_eV": 0.0, "net_spin_μB": 1, "structure": "One Ta lies 1.02 Å along the normal and 0.47 Å sideways from a site of B, with 2 N at 1.99 Å and 4 B at 2.30 (×2) and 2.86 (×2) Å. A site of N is empty, and around it B–B is 2.66 Å, against 2.50 Å in the perfect sheet. The two sites are 1.44 Å apart. The sheet bends by 0.4 Å across the cell."}, {"method": "r²SCAN+rVV10, roughly, in the small cell", "above_the_lowest_eV": 0.53, "net_spin_μB": 3, "structure": "One Ta lies 0.91 Å along the normal and 0.44 Å sideways from a site of B, with 3 N at 1.95, 1.97 and 2.76 Å and 6 B at 2.28, 2.37, 2.69, 2.85, 3.00 and 3.04 Å. A site of N is empty, and around it B–B is 2.46 Å, against 2.50 Å in the perfect sheet. The two sites are 1.44 Å apart. The sheet bends by 0.3 Å across the cell."}, {"method": "r²SCAN+rVV10, roughly, in the small cell", "above_the_lowest_eV": 2.01, "net_spin_μB": 1, "structure": "One B lies 0.19 Å along the normal and 0.85 Å sideways from a site of B, with 2 N at 1.40 and 1.50 Å and 1 B at 1.69 Å. One N lies 0.63 Å along the normal and 0.79 Å sideways from a site of N, with 2 B at 1.40 and 1.47 Å and 1 Ta at 2.01 Å. From it, that site's other neighbours are 1 B at 2.62 Å. One Ta lies 0.98 Å along the normal and 0.44 Å sideways from a site of B, with 3 N at 2.00 (×2) and 2.01 Å and 3 B at 2.35, 2.57 and 2.83 Å. A site of N is empty. The sheet bends by 1.0 Å across the cell."}], "run_times": ["r²SCAN+rVV10 single point in our DFT code (50 atoms): 9 s on 4 vCPUs (AMD EPYC).", "r²SCAN+rVV10 rough relaxations of the search, up to eight in turn, in our DFT code, 13 runs (49 atoms): 94 to 9,141 s each on 4 vCPUs (AMD EPYC 9755).", "relaxations with a learned potential, and not DFT (49 atoms): 3 s on one shared H100.", "r²SCAN+rVV10 single point in our DFT code, 6 runs (161 to 162 atoms): 28 to 236 s each on 16 vCPUs (AMD EPYC, AMD EPYC 9755).", "r²SCAN+rVV10 relaxation in our DFT code, 8 runs (161 atoms): 326 to 2,138 s each on 16 vCPUs (AMD EPYC 9755, Intel Xeon 6975P-C).", "HSE06 single point in our DFT code (162 atoms): 16 s on one H200.", "HSE06 relaxation in our DFT code, 7 runs (161 atoms): 16 to 231 s each on one H100.", "HSE06 search for a lower electronic state in our DFT code, 5 runs (161 atoms): 33 to 129 s each on one H100.", "r²SCAN+rVV10 search for a lower electronic state in our DFT code, 4 runs (161 atoms): 283 to 422 s each on 16 vCPUs (AMD EPYC 9755).", "screened hybrid single point in our DFT code (162 atoms): 33 s on one H200.", "screened hybrid single point with a search for a lower electronic state in our DFT code, 5 runs (161 atoms): 86 to 738 s each on one H100.", "rev-vdW-DF2 single point in our DFT code (162 atoms): 27 s on 16 vCPUs (AMD EPYC).", "rev-vdW-DF2 relaxation with a search for a lower electronic state in our DFT code, 5 runs (161 atoms): 306 to 2,226 s each on 16 vCPUs (AMD EPYC 9755).", "r²SCAN+rVV10 spin–orbit single point in our DFT code (162 atoms): 14 s on one H200.", "r²SCAN+rVV10 spin–orbit single point with a search for a lower electronic state in our DFT code, 4 runs (161 atoms): 24 to 63 s each on one H100."]}